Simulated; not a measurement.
{"formula": "As2S3", "space_group": "P2_1/c", "property": "relaxed structure and ground state", "method": {"name": "rVV10", "program": "VASP 6.6.1", "in_general": "The crystal is relaxed with density functional theory in VASP, a plane-wave PAW code, using rVV10, a nonlocal van der Waals functional, with spin. DFT starts from a learned potential's guess (PET-MAD or PET-OMat) where that lies near the starting structure, and from the starting structure too where the guess goes far. A few collinear magnetic orders are tried wherever a moment survives, and the relaxation keeps the starting symmetry unless such an order lowers it. All this is at 0 K, for perfectly ordered crystals, without zero-point energy, spin–orbit coupling or a Hubbard U. VASP gives the energies, forces and stresses, and our own optimiser moves the atoms and the cell, with the stress corrected for the finite cutoff."}, "values": {"volume_Å3_per_atom": 23.81, "density_g_per_cm3": 3.43, "formation_energy_eV_per_atom": -0.161, "band_gap_eV": 1.57, "least_direct_gap_eV": 1.85, "magnetic_order": "none"}, "structure": {"cell": {"a": 4.231, "b": 9.594, "c": 12.442, "beta": 109.42}, "sites": [["As", "4e", 0.1012, 0.3101, 0.2361], ["As", "4e", 0.3777, 0.178, 0.0133], ["S", "4e", 0.0701, 0.7052, 0.1214], ["S", "4e", 0.1599, 0.0984, 0.1531], ["S", "4e", 0.3955, 0.6169, 0.8996]], "relaxed_in": "rVV10", "starting_structure": "a measured one from the Crystallography Open Database", "before_relaxation": {"space_group": "P2_1/c", "cell": {"a": 4.256, "b": 9.577, "c": 12.191, "beta": 109.75}, "sites": [["As", "4e", 0.098, 0.3083, 0.2353], ["As", "4e", 0.374, 0.1788, 0.0132], ["S", "4e", 0.0634, 0.7065, 0.1223], ["S", "4e", 0.1627, 0.1028, 0.1526], ["S", "4e", 0.3934, 0.6213, 0.9015]]}}, "measured": ["Measured at an unlisted temperature: a = 4.256 Å, b = 9.577 Å, c = 12.191 Å and β = 109.75° (Mullen and Nowacki, Zeitschrift für Kristallographie 136, 48, 1972; COD 9008211). The relaxed volume is 1.9% larger. In the measured cell, the relaxed fractional coordinates put every atom within 0.05 Å of its measured place."], "notes_on_the_results": {"notes": ["Relaxed As₂S₃: space group P2_1/c, 20 atoms in the primitive cell, 23.81 Å³ per atom, 3.43 g/cm³", "Neighbours: As1 has 3 S (1 at 2.32, 1 at 2.33 and 1 at 2.35 Å) [AsS₃ trigonal pyramid]. As2 has 3 S (1 at 2.30 and 2 at 2.35 Å) [AsS₃ trigonal pyramid]. S1 has 2 As at 2.35 Å (87° apart). S2 has 2 As at 2.33 and 2.35 Å (100° apart). S3 has 2 As at 2.30 and 2.32 Å (103° apart).", "The strongest bonds, judged by their lengths, form layers, and the shortest contact between those is S–S at 3.25 Å.", "DFT ends in this structure both from the starting structure and from a learned potential's guess.", "Formation energy: −0.161 eV per atom, from grey As (space group R-3m) and orthorhombic S₈ (space group Fddd).", "Magnetism: no moments survive from a start with parallel spins.", "Band gap (rVV10): 1.57 eV, indirect, from the zone-boundary point k = (0.5, 0, 0) to a point near k = (0.11, 0.28, −0.37). The least direct gap is 1.85 eV, at Γ. Here k is in the reciprocal axes of the conventional cell."]}, "run_times": {"this_calculation": ["VASP, rVV10 single point, 2 runs (20 atoms, spin-polarised, light settings): 72 s (8 k-points) and 79 s (12 k-points) on 32 vCPUs (AMD EPYC).", "The learned potential PET-OMat, finite-difference Hessian to precondition DFT's relaxation, 4 runs (20 atoms): 10 to 12 s each on 4 vCPUs (AMD EPYC), summing to 43 s.", "VASP, rVV10 relaxation, 4 runs (20 atoms): from 3.5 min (8 k-points, 6 steps) to 6.6 min (8 k-points, 9 steps) on 32 vCPUs, summing to 19 min.", "VASP, rVV10 single point with band energies (20 atoms, 20 k-points, bands at 146 k-points): 6.2 min on 32 vCPUs (AMD EPYC).", "Together these used 15 vCPU-hours."]}}